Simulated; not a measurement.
{"formula": "La2AuGaAl6", "space_group": "P4mm", "property": "surface energy and work function", "of": {"face": "(0 0 1)", "terminations": ["half a plane of La, with Ga at 1.29 Å beneath it as cut", "half a plane of La, with Al at 1.22 Å beneath it as cut"]}, "method": {"name": "r²SCAN on a slab", "program": "dft", "known_error": "In our r²SCAN tests, work functions were 0.2 eV too low on average and up to 0.7 (37 faces of 16 crystals), and five elements' mean surface energies within 21% of measurement; compounds' are untested."}, "notes": ["The surface stress is rough: in our test on one face of a metal, it went from 0.8 to 1.9 N/m with the mesh and the thickness.", "The cut leaves half of one plane on each side, and a face that ends in a whole plane can have very different values.", "The cut breaks 31.7 La–Al (3.31 to 3.52 Å), 10.6 La–Ga (3.33 Å) and 5.3 Ga–Al (2.50 Å) bonds per nm², for the two new faces together.", "The slab's two sides differ, so its energy and stress are their means, and any pair of numbers is in the order of the terminations.", "The slab is bare and stoichiometric. A learned potential (PET-OMat) chose its cut and starting positions, from which r²SCAN relaxed it, with its middle held. A reconstruction may have been missed, and no other thickness was tried.", "The values leave out spin–orbit coupling."], "values": {"mean_surface_energy_J_per_m2": 1.21, "work_function_eV": [2.82, 3.05], "mean_tensile_surface_stress_averaged_over_directions_N_per_m": 0.7, "outer_atoms_move_out_from_slab_middle_A": [{"La": -0.41}, {"La": -0.4}]}, "structure": {"cell": {"a": 4.352, "c": 10.964}, "sites": [["La", "1a", 0, 0, 0], ["La", "1b", 0.5, 0.5, 0.4956], ["Au", "1a", 0, 0, 0.6219], ["Ga", "1b", 0.5, 0.5, 0.1172], ["Al", "1a", 0, 0, 0.3924], ["Al", "1b", 0.5, 0.5, 0.8889], ["Al", "2c", 0.5, 0, 0.2505], ["Al", "2c", 0.5, 0, 0.7477]], "relaxed_in": "r²SCAN", "starting_structure": "a guess, made by putting other elements into another crystal's structure, and relaxing or resizing it with learned potentials", "slab": {"atoms": 20, "thickness_A": 11.0, "surface_cell": {"a": 4.35, "b": 8.7, "gamma": 90.0}}}, "ground_state": {"method": "r²SCAN", "program": "dft", "energy_above_hull_meV_per_atom": 0, "magnetic_order": "none"}, "notes_on_the_results": {"notes": ["Another cut of this face gives 1.25 J/m², as the mean of its two sides."]}, "run_times": {"this_property": ["The learned potential PET-OMat, first guess at the structure, which DFT may not use (10 atoms): 18 s on 4 vCPUs (AMD EPYC).", "The learned potential PET-OMat, screening and relaxations of candidate slabs, 3 runs (at most 112 atoms): from 29 s (1 face) to 3.5 min (12 faces) on 16 vCPUs (AMD EPYC), summing to 4.7 min.", "r²SCAN relaxation in a fixed cell, 4 runs (cell with vacuum): from 8 s (10 atoms, 81 k-points, 4 steps) to 78 s (30 atoms, 36 k-points, 6 steps) on 16 vCPUs, summing to 2.4 min.", "r²SCAN single point, 7 runs: from 13 s (10 atoms, 975 k-points) to 75 s (40 atoms, 45 k-points, cell with vacuum) on 16 vCPUs, summing to 4.6 min.", "r²SCAN single point (10 atoms, 169 k-points, cell with vacuum): 43 s on 4 vCPUs (Intel Xeon).", "Together these used 3.2 vCPU-hours.", "These runs were for 4 cuts of its faces together."]}}